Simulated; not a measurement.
{"formula": "Ti2NbCo9", "space_group": "R-3m", "property": "magnetic ground state among collinear orders", "method": {"name": "r²SCAN", "program": "dft", "known_error": "On metals of V to Ni other than oxides and halides in our tests, it told rightly whether a magnet has a net moment or is an antiferromagnet in 82 of 96, made strong magnets' net moments 14% too large on average, and gave moments to 13 of 22 that have no magnetic order. Its competing phases and elements may have used any of our builds. Put on one zero, their energies agreed within 0.13 meV per atom in nine of ten, but about one magnetic run in fifty ended in another state."}, "notes": ["The moments are spins alone, and a site's is that within a sphere whose radius is about 0.4 of its atom's shortest bond.", "A label such as Co1 counts that element's sites, in the structure's order.", "Moments that are too large can reverse the polarisation's sign, as they do in iron.", "r²SCAN puts the magnetic metals Cr, Fe and Co too low in energy beside many of their compounds, so one that has been made can seem unstable, most of all where that element is among its competing phases.", "In our tests r²SCAN made most magnetic metals' net moments too large, a few by over half. A weak moment can be several times too large, and even a large one may not be real."], "caution": "Some of these results are doubtful; see the notes after them.", "values": {"magnetic_order": "ferrimagnetic", "kind_of_order_is_decided_in_this_method": true, "net_moment_μB_per_formula_unit": 11.01, "magnetisation_T": 0.87, "site_moments_μB": {"Ti": -0.8, "Nb": -0.41, "Co1": 1.68, "Co2": 1.58, "Co3": 1.65}, "spin_polarisation_at_fermi_level_percent": -42, "list_of_orders": [{"order": "the ground state's order (spins opposed in none of the Co1–Co3 pairs at 2.34 Å, none of the Co2–Co3 pairs at 2.37 Å, none at 2.40 Å and all of the Co3–Ti pairs at 2.67 Å)", "energy_meV_per_magnetic_atom": 0}, {"order": "spins opposed in none of the Co1–Co3 pairs at 2.34 Å, none of the Co2–Co3 pairs at 2.37 Å, all at 2.40 Å and all of the Co3–Ti pairs at 2.67 Å (0.6 μB on Ti)", "energy_meV_per_magnetic_atom": 39}, {"order": "spins opposed in none of the Co1–Co3 pairs at 2.34 Å, all of the Co2–Co3 pairs at 2.37 Å, none at 2.40 Å and all of the Co3–Ti pairs at 2.67 Å", "energy_meV_per_magnetic_atom": 48}]}, "structure": {"cell": {"a": 4.706, "c": 23.082}, "sites": [["Ti", "6c", 0, 0, 0.1399], ["Nb", "3a", 0, 0, 0], ["Co", "3b", 0, 0, 0.5], ["Co", "6c", 0, 0, 0.335], ["Co", "18h", 0.1637, 0.8363, 0.2485]], "relaxed_in": "r²SCAN", "starting_structure": "a calculated one from the Alexandria database"}, "ground_state": {"method": "r²SCAN", "program": "dft", "energy_above_hull_meV_per_atom": 83}, "notes_on_the_results": {"notes": ["By their coarse meshes of k-points, the list's energies can be several meV off.", "The polarisation is averaged over about 0.1 eV, and is negative since it favours the minority spin.", "This is the lowest state found from 80 collinear starts. The list's distances and energies, per Co, are from rougher runs with fewer k-points, on the structure relaxed from parallel spins. Some spins of a parallel start turned over by themselves, so there is no relaxed parallel state to compare with. The list leaves out further states, from +76 up."]}}